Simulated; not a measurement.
{"formula": "Li3DySb2", "space_group": "P-3m1", "property": "point defect", "of": {"defect": "interstitial Li"}, "method": {"name": "r²SCAN supercell at one k-point, searched from several starting structures in PBEsol, corrected for its size, and set against HSE06's band edges", "program": "VASP 6.6.1, with our DFT code for the band edges and the permittivity, and pydefect 0.10.1 for the correction", "known_error": "This sort of defect wasn't checked systematically, but donors' levels deeper than 0.1 eV were 0.4 eV from measured ones on average, and anion vacancies' 0.6 eV; formation energies were 0.5 eV off for Schottky and Frenkel pairs, nearly all in halides, and a like calculation of neutral oxygen vacancies was 0.8 eV off; those tests had no host whose gap r²SCAN closes."}, "notes": ["The remaining notes are on the crystal's structure and ground state.", "Dy is calculated as trivalent, with its 4f electrons held in the core, so their moment and levels are left out. Its PAW file is pslibrary's, regenerated with an added f projector that was set by agreement with VASP.", "The ground state's values with spin–orbit coupling are our DFT code's without it, plus the changes that VASP finds in r²SCAN, since our DFT code can't add it with our PAW files that hold 4f electrons in the core."], "caution": "Some of these results are doubtful; see the notes after them.", "values": {"host_band_gap_eV": 0.12, "stable_charges": [1, 0], "transition_levels": [{"charges": "+1/0", "above_valence_band_eV": 0.12, "below_conduction_band_eV": 0.01, "kind": "shallow donor"}], "formation_energy_with_fermi_level_at_valence_band_top_eV": {"+1": 0.62, "0": 0.74}, "formation_energy_with_fermi_level_in_mid_gap_eV": 0.68, "growth_for_these_energies": {"favours_the_defect": "most", "chemical_potentials_from_elements_at_0_K_eV": {"Li": -0.1}, "in_equilibrium_with": ["solid Li₃Sb from the Materials Project", "solid LiDySb (structure by analogy)"]}, "opposite_growth": {"chemical_potentials_from_elements_at_0_K_eV": {"Li": -1.02}, "in_equilibrium_with": ["elemental Sb", "solid DySb from the Materials Project"], "adds_to_formation_energy_eV": 0.91}}, "structure": {"cell": {"a": 4.527, "c": 7.172}, "sites": [["Li", "1a", 0, 0, 0], ["Li", "2d", "1/3", "2/3", 0.1475], ["Dy", "1b", 0, 0, 0.5], ["Sb", "2d", "1/3", "2/3", 0.7479]], "relaxed_in": "r²SCAN", "starting_structure": "a calculated one from the Materials Project"}, "ground_state": {"method": "r²SCAN", "program": "our DFT code", "energy_above_hull_meV_per_atom": 0, "magnetic_order_without_4f_moments": "none"}, "notes_on_the_results": {"notes": ["Charges from +1 to −1 were calculated, in a supercell of 54 atoms whose images lie 10.6 Å apart. There, at one mean-value k-point, away from Γ, VASP relaxed six defect structures with PBEsol, and then, with r²SCAN, the best at each charge that the defect held. A relaxation stops, often at its first step in the second functional, once it is predicted to gain under 4 meV more in the first or 8 meV in the second, and that gain is counted. One that runs out of steps may have up to 50 meV left. The size correction (after Kumagai and Oba) uses a static permittivity of 24 to 28 by axis, from our DFT code's perturbation theory with r²SCAN. That functional gives this crystal next to no gap, so the permittivity is a rough one, from a coarse k-mesh that avoids the points of high symmetry.", "Aligned by the mean electrostatic potential, HSE06's valence-band top lies 0.13 eV below r²SCAN's, and its conduction-band bottom 0.01 eV below r²SCAN's, whose gap is 0.01 eV with the supercell's settings. Since its bands meet or nearly do, r²SCAN's edges needn't be the same states as HSE06's, so whatever rests on them is rough. Spin–orbit coupling is left out, and may narrow that gap by up to a few tenths of an eV. The 4f electrons of Dy are held in the core, so any band edge, level or trapping that they would bring is left out. Unless it is said below, a deep level stays put while those edges move, so its depth changes by that edge's shift.", "The level (+1/0) is shallow: no deeper state of its electron was found by a search that began in PBEsol, and a hydrogen-like model with a calculated band mass of 0.32 free-electron masses binds it by under 0.01 eV.", "At a charge of +1, it has 1 Li at 2.27 Å, 4 Sb at 2.60 to 2.75 Å and 3 Dy at 2.91 Å.", "From its element at 0 K, whatever else that would form, it costs 0.10 eV less.", "Only its likeliest places were calculated, so a lower one may have been missed. With so narrow a gap in r²SCAN the bands are far from parabolic, so the band mass is rough, and so is a shallow level's depth. Only the nearest neighbours are listed, so longer bonds may be left out.", "The remaining notes are on the crystal's structure and ground state.", "The ground state's bands, in r²SCAN, touch or overlap only slightly, and that functional can close a real gap."]}, "run_times": {"this_property": ["Our DFT code, r²SCAN single point, 2 runs (6 atoms): 6 s (100 k-points) and 8 s (384 k-points) on 4 vCPUs (AMD EPYC).", "Our DFT code, HSE06 single point with band energies (6 atoms, 144 k-points, bands at 1 k-point): 38 s on 16 vCPUs (AMD EPYC).", "Our DFT code, r²SCAN single point with band energies (6 atoms, 196 k-points, bands at 4 k-points): 7 s on 4 vCPUs (AMD EPYC).", "Our DFT code, r²SCAN DFPT permittivity and Born charges with their ground state (6 atoms, 75 k-points): 1.8 min on 4 vCPUs (AMD EPYC).", "Our DFT code, r²SCAN DFPT Γ-point phonons with their ground state (6 atoms, 75 k-points): 4.2 min on 4 vCPUs (AMD EPYC).", "pydefect, finite-size charge corrections, 6 runs: 2 to 3 s each on 4 vCPUs (AMD EPYC), summing to 14 s.", "Its runs, timed or not, include those on the perfect crystal, and any on an element, but not those behind its hull of competing phases."]}}